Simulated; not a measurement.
{"formula": "LiPO3", "space_group": "P2_1/c", "property": "electric field gradients and quadrupole couplings", "method": {"name": "r²SCAN", "program": "dft", "known_error": "In our tests on 74 crystals, 83 quadrupole couplings of various elements lay typically 10% from the measured ones, and within 25% four times in five, though small ones can be far off."}, "notes": ["The gradients are for atoms at rest. Vzz is the tensor's principal value of largest size. A coupling is the size of eQVzz/h, for the isotope's tabulated quadrupole moment Q (Stone, IAEA, INDC(NDS)-0833, 2021). A site's number counts its element's sites in the structure's order.", "The remaining notes are on the crystal's structure and ground state.", "The gap in r²SCAN is typically 20 to 30% too narrow, by our tests."], "values": {"sites": {"Li1": {"Vzz_1e21_V_per_m2": 0.25, "asymmetry": 0.08, "Vzz_axis": "at 75° to its shortest bond (to O)", "isotope": "7Li", "quadrupole_coupling_size_MHz": 0.246, "highest_NQR_line_MHz": 0.123}, "Li2": {"Vzz_1e21_V_per_m2": 0.159, "asymmetry": 0.5, "Vzz_axis": "at 59° to its shortest bond (to O)", "isotope": "7Li", "quadrupole_coupling_size_MHz": 0.154, "highest_NQR_line_MHz": 0.08}, "Li3": {"Vzz_1e21_V_per_m2": 0.106, "asymmetry": 0.22, "Vzz_axis": "at 56° to its shortest bond (to O)", "isotope": "7Li", "quadrupole_coupling_size_MHz": 0.103, "highest_NQR_line_MHz": 0.052}, "P1": {"Vzz_1e21_V_per_m2": -7.36, "asymmetry": 0.45}, "P2": {"Vzz_1e21_V_per_m2": -8.36, "asymmetry": 0.53}, "P3": {"Vzz_1e21_V_per_m2": -7.18, "asymmetry": 0.51}, "O1": {"Vzz_1e21_V_per_m2": 8.12, "asymmetry": 0.15, "isotope": "17O", "quadrupole_coupling_size_MHz": 5.03, "highest_NQR_line_MHz": 1.5}, "O2": {"Vzz_1e21_V_per_m2": 8.41, "asymmetry": 0.23, "isotope": "17O", "quadrupole_coupling_size_MHz": 5.2, "highest_NQR_line_MHz": 1.55}, "O3": {"Vzz_1e21_V_per_m2": 7.92, "asymmetry": 0.13, "isotope": "17O", "quadrupole_coupling_size_MHz": 4.9, "highest_NQR_line_MHz": 1.47}, "O4": {"Vzz_1e21_V_per_m2": 13.5, "asymmetry": 0.28, "isotope": "17O", "quadrupole_coupling_size_MHz": 8.37, "highest_NQR_line_MHz": 2.47}, "O5": {"Vzz_1e21_V_per_m2": 8.1, "asymmetry": 0.25, "isotope": "17O", "quadrupole_coupling_size_MHz": 5.01, "highest_NQR_line_MHz": 1.49}, "O6": {"Vzz_1e21_V_per_m2": 8.51, "asymmetry": 0.14, "isotope": "17O", "quadrupole_coupling_size_MHz": 5.27, "highest_NQR_line_MHz": 1.57}, "O7": {"Vzz_1e21_V_per_m2": 8.11, "asymmetry": 0.12, "isotope": "17O", "quadrupole_coupling_size_MHz": 5.02, "highest_NQR_line_MHz": 1.5}, "O8": {"Vzz_1e21_V_per_m2": 12.7, "asymmetry": 0.63, "isotope": "17O", "quadrupole_coupling_size_MHz": 7.83, "highest_NQR_line_MHz": 2.2}, "O9": {"Vzz_1e21_V_per_m2": 13.4, "asymmetry": 0.32, "isotope": "17O", "quadrupole_coupling_size_MHz": 8.29, "highest_NQR_line_MHz": 2.44}}}, "structure": {"cell": {"a": 5.345, "b": 16.985, "c": 8.808, "beta": 117.03}, "sites": [["Li", "4e", 0.0967, 0.1904, 0.2804], ["Li", "4e", 0.0716, 0.5204, 0.3705], ["Li", "4e", 0.1844, 0.1569, 0.9435], ["P", "4e", 0.3823, 0.599, 0.1893], ["P", "4e", 0.3801, 0.6909, 0.9045], ["P", "4e", 0.4969, 0.5634, 0.7201], ["O", "4e", 0.1306, 0.7186, 0.7498], ["O", "4e", 0.1567, 0.6034, 0.2441], ["O", "4e", 0.1885, 0.5586, 0.6045], ["O", "4e", 0.26, 0.6328, 0.0001], ["O", "4e", 0.3078, 0.0669, 0.8577], ["O", "4e", 0.3335, 0.1323, 0.1986], ["O", "4e", 0.4165, 0.2466, 0.4705], ["O", "4e", 0.4168, 0.5087, 0.1478], ["O", "4e", 0.4324, 0.1341, 0.6487]], "relaxed_in": "r²SCAN", "starting_structure": "a measured one from the Crystallography Open Database"}, "ground_state": {"method": "r²SCAN", "program": "dft", "energy_above_hull_meV_per_atom": 0, "magnetic_order": "none"}, "run_times": {"this_property": ["r²SCAN single point with electric field gradients (60 atoms, 72 k-points): 27 s on 16 vCPUs (AMD EPYC)."]}}